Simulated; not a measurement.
{"kind": "the pinning of a ferroelectric domain wall by a point defect", "material": "AlN", "phase": "wurtzite (P6₃mc), whose non-polar parent has flat hexagonal layers. That phase is assumed, and needn't be the stable one, nor switch in practice", "condition": "on its own relaxed lattice", "wall": "180° wall on (11-20), the armchair inversion boundary", "defect": "Sc in place of Al paired with a vacancy of N, with a charge of +1", "site": "at (0.333, 0.667, 0) and (−0.333, 0.333, 0) of the non-polar parent's cell", "method": "Plane-wave PAW DFT at 0 K, with no applied field and no zero-point energy, in our DFT code, whose builds are named with the runs below. The main method is r²SCAN+rVV10, on whose forces the structures were relaxed. The periodic cell has 240 sites and two walls, and is 23 Å long. Its vectors are held at the clean cell's, midway through a step. The defect repeats every 9.9 Å along the wall, one to 107 Å², and every energy is for that area. A uniform background balances its charge, with no correction. Its images make a charged sheet, whose field can attract a wall that is more polarisable than a domain. One wall was put at 6 places, 1.6 Å apart. At each, the defect began on its own site, wherever the switching had carried that, and its diffusion wasn't searched. Deep in a domain the defect lies 7.8 Å or more from either wall. Each time DFT relaxed it, the learned potential PET-MAD then relaxed 11 shaken copies, and DFT tried the lowest other forms that it found, and those from the wall's other places, if any. A wall's stated distance leaves out any slide or lean of under a fifth of a step. At its lowest place, the host's moves and any empty site count from a clean cell whose wall lies only about there, which can shift them by 0.1 Å or more. A climbing elastic band joins each place to the next. It began on the clean wall's path, and on another too where PET-MAD found a lower one from other orders of the moving rows. The wall was held flat, so that all the rows of atoms in one plane reverse together, and PET-MAD proposed the band's steps. A wall that moves row by row meets lower barriers. The values in r²SCAN, PBEsol, LDA and HSE06 are single points on the main method's structures, stretched to each one's own lattice, which tend to agree better than separate relaxations would. Our DFT code's energies are on a shifted 2×2×1 k-mesh, at a cutoff of 540 eV (510 in HSE06). Its search for lower electronic states was on for each of those points. They began as closed shells, and all of the main method's were also tested with spin.", "numerical_checks": "For 55 cases in AlN, GaN and ZnO, a cell of 1.5 or 2 times the area, with longer columns, changed 54 bindings by 0.012 eV on average (7% of their mean size, and 0.15 eV at most, though some under 0.04 eV rose by half or more), and one by 0.22 eV, or 46% (GaN's N vacancy with a charge of +3, which took another form in the wider cell). But the barrier through the defect, less the clean wall's, fell in 46 of the 47 that have one, on average by about 100% of its mean size, and in nine enough to change its sign. For three defects in PbTiO₃, at 2.25 times the area, those two changes were 27% and 87%. For six at HfO₂'s Pbca wall, at twice the area, they were 7% and 104%, and for a charged vacancy the second changed sign. At another of HfO₂'s (010) walls three bindings fell by 8 to 38%, most for a charged vacancy that had held the wall partway through a step. So barriers, and such bindings, hold only for the cell that is named. Other walls of fluorites, and the niobates, hadn't been compared so. In 16 cases VASP's bindings on the same structures differed by 4% on average. Three times as many shaken copies changed none of 15 defects in AlN, HfO₂ and PbTiO₃ by over 1 meV, but shakes can miss a lower form altogether. Only fluorites can have had such starts, and the method says if they did. ", "series": ["The 180° wall on (11-20), the armchair inversion boundary, in AlN, on its own relaxed lattice, with a defect at (0.333, 0.667, 0) and (−0.333, 0.333, 0) of the non-polar parent's cell, in a supercell of 240 sites, changing the defect"], "lab_check": "No measured barrier or binding energy was found, nor any directly measured wall energy, so those are unchecked. The main method met five of six marks on walls' structure and gap, which were set beforehand. At GaN's (10-10) wall one domain's Ga layers lie 7.5 pm along c from the other's N layers, against a measured 8 ± 1 (7% less), and the wall expands by 4.7 pm, against 0 ± 4, which is the miss (1.7% of the planes' spacing; Labat et al., doi:10.1021/acsnano.5b03857). That plane is lower than (11-20), as is seen. The gap there is unchanged within 0.4%, where luminescence suggests a fall of 0.55% (arXiv:1607.04036). That met its mark only barely, so small changes of a gap shouldn't be trusted. In GaN with 31% Sc, the steps between facing columns are 2% larger for the metals, and 15% smaller for N, than those imaged in a film that its authors modelled at that share (arXiv:2312.08645).", "frame": "The wall lies in the xy plane, with the domain A above it and B below, and a step moves it upwards, so that B grows. From the non-polar parent, A's cations are shifted against its anions towards +x, and B's towards −x, and at a 90° wall both towards +z as well. A row is a line of atoms along x.", "meanings": "The binding energy is how far the lowest of the wall's places lies below the defect deep in the domain that it prefers. It's about zero or negative for a defect that repels the wall. The highest climb is the largest rise from any place to a later one as the wall passes, where steps beyond those calculated are taken to have the clean barrier.", "binding_energy_eV": {"r²SCAN+rVV10": 0.294, "r²SCAN": 0.279, "PBEsol": 0.297, "LDA": 0.309, "HSE06": 0.287}, "energy_deep_in_B_less_that_deep_in_A_eV": {"r²SCAN+rVV10": 0.0, "r²SCAN": 0.0, "PBEsol": 0.0, "LDA": 0.0, "HSE06": 0.0}, "clean_wall's_barrier_eV": {"r²SCAN+rVV10": 2.042, "r²SCAN": 2.048, "PBEsol": 1.873, "LDA": 1.946, "HSE06": 2.017}, "highest_climb_to_pass_the_defect_upwards_and_downwards_eV": {"r²SCAN+rVV10": [2.378, 2.336], "r²SCAN": [2.368, 2.327], "PBEsol": [2.208, 2.17], "LDA": [2.295, 2.254], "HSE06": [2.343, 2.304]}, "agreement": "The methods agree on the sign of the defect's binding energy to the wall, and span 10% of the largest value. The methods agree on the sign of the highest climb to pass the defect, in the harder direction, less the clean wall's barrier, and span 8% of the largest value.", "as_the_wall_passes": {"states": ["defect deep in A", "wall 3.1 Å below the pair's middle", "top of band 1", "wall 1.6 Å below the pair's middle", "top of band 2", "wall 0.0 Å below the pair's middle", "top of band 3", "wall 1.6 Å above the pair's middle", "top of band 4", "wall 3.1 Å above the pair's middle", "top of band 5", "wall 4.7 Å above the pair's middle", "defect deep in B"], "energies_eV": {"r²SCAN+rVV10": [0.0, 0.011, 1.88, -0.233, 1.543, -0.294, 1.493, -0.118, 1.952, 0.039, 2.085, -0.012, 0.0], "r²SCAN": [0.0, 0.014, 1.892, -0.224, 1.567, -0.279, 1.518, -0.107, 1.965, 0.039, 2.089, -0.012, 0.0], "PBEsol": [0.0, 0.008, 1.719, -0.215, 1.398, -0.297, 1.335, -0.135, 1.768, 0.028, 1.911, -0.008, 0.0], "LDA": [0.0, 0.007, 1.787, -0.224, 1.453, -0.309, 1.381, -0.144, 1.832, 0.03, 1.986, -0.009, 0.0], "HSE06": [0.0, 0.017, 1.866, -0.22, 1.539, -0.287, 1.478, -0.118, 1.929, 0.033, 2.055, -0.011, 0.0]}}, "in_r²SCAN+rVV10": {"clean_wall_energy_mJ_per_m2": 299, "single_domain": {"lattice_Å": {"a": 3.104, "c": 4.973}, "change_of_polarisation_as_the_wall_passes_by_Berry_phases_µC_per_cm2": 269.7}, "deep_in_A": {"Sc in place of Al": {"distances_to_the_nearest_counter_ions_Å": [2.01, 2.02, 2.07, 2.88, 3.55], "Bader_charge": 1.79}, "a vacancy of N": {"distances_of_the_nearest_counter_ions_from_the_empty_site_Å": [1.79, 1.94, 1.95, 1.99, 3.12]}, "from_the_first_part_to_the_second_Å": [-0.49, -0.86, -1.49], "furthest_move_of_a_host_atom": "N, by 0.13 Å"}, "deep_in_B": {"Sc in place of Al": {"distances_to_the_nearest_counter_ions_Å": [2.01, 2.02, 2.07, 2.88, 3.55], "Bader_charge": 1.79}, "a vacancy of N": {"distances_of_the_nearest_counter_ions_from_the_empty_site_Å": [1.79, 1.94, 1.95, 1.99, 3.12]}, "from_the_first_part_to_the_second_Å": [0.49, -0.86, -1.49], "furthest_move_of_a_host_atom": "N, by 0.13 Å"}, "at_the_lowest_of_the_wall's_places": {"Sc in place of Al": {"distances_to_the_nearest_counter_ions_Å": [1.99, 2.01, 2.11, 2.72, 3.53], "Bader_charge": 1.8}, "a vacancy of N": {"distances_of_the_nearest_counter_ions_from_the_empty_site_Å": [1.78, 1.85, 1.91, 2.08, 3.06]}, "from_the_first_part_to_the_second_Å": [0.14, -0.87, -1.55], "furthest_move_of_a_host_atom": "Al, by 0.16 Å"}}, "from_the_last_filled_level_to_the_first_empty_one_on_the_k-mesh_deep_in_A_deep_in_B_and_at_the_lowest_place_eV": {"about": "The charged sheet bends the bands across this cell, which can narrow these by 1 eV or more, and in a squat cell its images can widen them. So they're neither the crystal's gap nor a lone defect's level.", "r²SCAN+rVV10": [3.2, 3.2, 3.12], "HSE06": [3.83, 3.83, 3.78], "with_the_walls_and_no_defect": {"r²SCAN+rVV10": 5.43, "HSE06": 6.19}}, "structure_in_r²SCAN+rVV10": {"about": "The atoms within 3.9 Å of the first-named part of the defect at the lowest of the wall's places, in Å from it.", "atoms": ["Sc 0.000 0.000 0.000", "N -0.375 1.952 0.095", "N -0.389 -0.921 1.741", "N 2.115 0.012 0.026", "N -2.714 0.039 0.067", "Al 2.213 -0.896 -1.573", "Al -2.268 -0.883 1.679", "Al -2.283 1.877 0.094", "Al -0.406 -2.642 -1.605", "Al 0.256 -2.671 1.658", "Al -0.442 0.013 -3.139", "Al 0.250 2.762 1.639", "Al 0.245 0.042 3.215", "Al -0.456 2.790 -1.562", "Al 2.708 1.799 0.082", "Al 2.721 -0.867 1.606", "Al -2.925 -0.889 -1.574", "N -0.313 -3.511 0.070", "N 0.149 1.794 -3.050", "N -0.348 1.835 3.171", "N 2.144 -2.653 1.619", "N 2.143 0.034 3.157", "N 2.141 2.720 1.610", "N -2.323 -2.634 -1.565", "N -2.325 0.032 -3.085"]}, "run_times": ["r²SCAN+rVV10 relaxation of the unit cell in our DFT code, with starts or steps proposed by the learned potential PET-MAD, and its Berry phases (4 atoms): 26 s on 8 vCPUs (AMD EPYC).", "r²SCAN+rVV10 relaxations and elastic bands of a clean wall in our DFT code, with starts or steps proposed by the learned potential PET-MAD (60 atoms): 322 s on 8 vCPUs (AMD EPYC).", "r²SCAN+rVV10 single points in our DFT code, with a search for lower electronic states (60 atoms): 61 s on 8 vCPUs (AMD EPYC).", "r²SCAN+rVV10 relaxations and elastic bands of the clean wall in the defect's cell, in our DFT code, with starts or steps proposed by the learned potential PET-MAD (240 atoms): 3,493 s on 16 vCPUs (AMD EPYC).", "r²SCAN+rVV10 relaxations of the defect with the wall at one place, in our DFT code, with starts or steps proposed by the learned potential PET-MAD, 8 runs (239 atoms): 147 to 235 s each on 16 vCPUs (AMD EPYC).", "r²SCAN+rVV10 relaxations in our DFT code, where the defect's forms at the wall's places differed, from each other's: 9 s on 16 vCPUs (AMD EPYC).", "r²SCAN+rVV10 elastic bands of one step of the wall, in our DFT code, with starts or steps proposed by the learned potential PET-MAD, 5 runs (239 atoms): 911 to 2,428 s each on 16 vCPUs (AMD EPYC).", "r²SCAN+rVV10 single points in our DFT code, with a search for lower electronic states, 2 runs (239 to 240 atoms): 378 to 3,453 s each on 16 vCPUs (AMD EPYC).", "r²SCAN relaxation of the unit cell in our DFT code, with starts or steps proposed by the learned potential PET-MAD, and its Berry phases (4 atoms): 22 s on 8 vCPUs (AMD EPYC).", "r²SCAN single points in our DFT code, with a search for lower electronic states, 2 runs (239 to 240 atoms): 807 to 1,071 s each on 16 vCPUs (AMD EPYC, Intel Xeon).", "PBEsol relaxation of the unit cell in our DFT code, with starts or steps proposed by the learned potential PET-MAD, and its Berry phases (4 atoms): 20 s on 8 vCPUs (AMD EPYC).", "PBEsol single points in our DFT code, with a search for lower electronic states, 2 runs (239 to 240 atoms): 165 to 320 s each on 16 vCPUs (AMD EPYC).", "LDA relaxation of the unit cell in our DFT code, with starts or steps proposed by the learned potential PET-MAD, and its Berry phases (4 atoms): 17 s on 8 vCPUs (AMD EPYC).", "LDA single points in our DFT code, with a search for lower electronic states, 2 runs (239 to 240 atoms): 189 to 338 s each on 16 vCPUs (AMD EPYC, Intel Xeon).", "HSE06 relaxation of the unit cell in our DFT code, with starts or steps proposed by the learned potential PET-MAD (4 atoms): 19 s on 8 vCPUs (AMD EPYC).", "HSE06 single points in our DFT code, with a search for lower electronic states, 2 runs (239 to 240 atoms): 85 to 165 s each on one H200."]}